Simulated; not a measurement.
{"fragment": "cyclo[CH(O)CH2CH2CHCHCH2CH2CH]", "formula": "C8H12O", "face": "Ir(111)", "about": "Part of a network of reactions for the thermal atomic layer deposition of Ir on itself. The slab was cut from the crystal at rev-vdW-DF2's lattice (a = 3.859 Å), and is 11.1 Å thick, with its lowest 67% of atoms held. In rev-vdW-DF2's tests of this slab with Cl, CO and an adatom, a finer k-mesh than the energies' moved an energy of adsorption by up to 0.02 eV (1.0%), a wider cell (where the site was the same) by 0.05 eV (2.3%), and more held layers by 0.06 eV (2.9%), where the percentages are of those energies' mean size.", "method": "Plane-wave PAW DFT. rev-vdW-DF2 made the structures and vibrations, from starts that learned potentials proposed, and r²SCAN+rVV10, optB88-vdW and RPBE are single points on those structures. optB88-vdW is close kin to rev-vdW-DF2, so their agreement shows little, and RPBE has no dispersion, so it binds large fragments too weakly. A star marks what is adsorbed. Each fragment is alone in its cell on a clean face, where a film that grows is crowded and rough. Energies are electronic, with no zero-point energy unless they say so. The slab is Ir96, with its lowest 64 atoms held, in a cell of 1.03 nm² by 30 Å, with a dipole correction. Its k-mesh is 2×2 shifted for structures and 3×3 shifted for energies, which are extrapolated from a Gaussian smearing of 0.2 eV. Each energy had a search for lower electronic states. rev-vdW-DF2's also tested for a magnet, and the other methods have spin only where it found one. Free molecules and solids were relaxed in rev-vdW-DF2 too, in cells and meshes of their own, and each method has one cutoff for them and the slab. Atoms count as bonded within 1.22 times the sum of their covalent radii plus 0.1 Å, and hollows of different stacking aren't told apart. Wavenumbers are with the slab held still, so by the reduced mass the stretch of a bond to one of its atoms is too low, by up to about half where that atom is much the lighter.", "search": "The learned potential PET-MAD relaxed 112 starts, which were made by docking it at random sites. It then tried 96 changes to the lowest. Another learned potential relaxed 144 more starts. DFT relaxed 5 of the proposed structures.", "known_errors": ["Against 9 binding energies of H, O and small molecules on Ru, Rh and Ir, derived from measurements, the mean absolute error was 0.33 eV (29% of the mean size) in rev-vdW-DF2, 0.49 (43%) in r²SCAN+rVV10, 0.33 (29%) in optB88-vdW and 0.29 (25%) in RPBE. In rev-vdW-DF2, all of them were too strong. RPBE's error is mostly that of NH₃ and two alkanes, which it binds too weakly or not at all. In rev-vdW-DF2, 7 differences between them of over 0.2 eV (0.61 on average) were 25% off, and 100% had the right sign. So rev-vdW-DF2 missed our pass mark (0.2 eV and 25%, with differences under 50% off and 85% right in sign). Trends between faces are barely tested. No measured case had a halogen, a precursor or a large ligand, or was on Mo or a compound.", "A random 75 early fragments were searched again, about three times as hard and from another seed. In rev-vdW-DF2 that found a state over 0.1 eV lower (3% of a mean formation energy) in 6 of them, by at most 0.8 eV. The larger ones among them had had about 50 to 65 starts on PET-MAD, where later ones have 112."], "first_starts_that_became_something_else_on_PET-MAD": {"cyclo[C(O)CH2CH2CHCHCH2CH2CH]* + H*": 20, "[CH]1[CH][CH2][CH2][CH]2[O][CH]2[CH2][CH2]1*": 8, "cyclo[CCH2CH2CH(O)CHCH2CH2CH]* + H*": 4, "[O][CH]1[CH2][CH2][CH]2[CH][CH2][CH2][CH]12*": 4, "others": 12}, "formation_energy_eV": {"reaction": "H2O(g) + 8 CH4(g) → cyclo[CH(O)CH2CH2CHCHCH2CH2CH]* + 11 H2(g)", "rev-vdW-DF2": 6.78, "r²SCAN+rVV10": 7.33, "optB88-vdW": 6.83, "RPBE": 10.5, "range": "3.72 eV, 47% of their mean size (0.55 eV without RPBE)", "signs": "agree"}, "in_rev-vdW-DF2": {"bonded": "O to 1 Ir; C to 1 Ir (×3)", "bonds_to_the_slab_Å": {"O1–Ir(s)": [2.0], "C4–Ir(s)": [2.1], "C12–Ir(s)": [2.17], "C14–Ir(s)": [2.16]}, "own_bonds_Å": {"O1–C2": 1.42, "C2–C4": 1.53, "C4–H5": 1.17, "C4–C6": 1.52, "C6–C9": 1.53, "C9–C12": 1.52, "C12–C14": 1.52, "C14–C16": 1.54, "C2–C19": 1.54, "C16–C19": 1.53}, "bader_charge_e": -0.55, "bader_charges_e": {"O1": -0.92, "C2": 0.52, "C4": -0.13, "C6": 0.03, "C9": 0.05, "C12": -0.09, "C14": -0.1, "C16": 0.04, "C19": 0.03}, "work_function_eV": {"clean": 5.75, "with_it": 4.55}, "d_band_centre_of_the_bonded_atoms_when_clean_eV": -2.13, "largest_move_of_a_slab_atom_Å": 0.13, "wavenumbers_cm-1": "94 124 143 179 241 254 297 315 333 360 392 405 473 503 535 557 570 625 717 770 797 808 851 903 922 935 977 990 1003 1019 1069 1095 1105 1115 1146 1177 1189 1211 1231 1244 1246 1272 1281 1312 1317 1331 1338 1343 1379 1396 1428 2123 2521 2568 2809 2878 2885 2895 2896 2921 2945 2953 2956", "poses_and_their_eV_above_it_on_the_structures_mesh": [["O to 1 Ir; C to 1 Ir (×3)", 0.0], ["O to 2 Ir; C to 1 Ir (×3)", 0.13], ["O to 1 Ir; C to 1 Ir (×3); H to 1 Ir", 0.14], ["O to 2 Ir; C to 1 Ir (×3)", 0.21]], "structure_Å": "O1 0.00 0.00 2.09; C2 0.69 -1.07 2.71; H3 0.26 -1.15 3.73; C4 0.38 -2.38 1.98; H5 -0.77 -2.26 1.85; C6 0.45 -3.69 2.75; H7 -0.18 -3.60 3.65; H8 -0.11 -4.45 2.12; C9 1.79 -4.31 3.13; H10 1.62 -5.39 3.27; H11 2.09 -3.92 4.12; C12 2.98 -4.14 2.20; H13 3.71 -4.93 2.44; C14 3.70 -2.80 2.20; H15 4.77 -3.00 2.42; C16 3.28 -1.69 3.17; H17 4.19 -1.07 3.32; H18 3.08 -2.16 4.15; C19 2.17 -0.68 2.88; H20 2.21 0.12 3.64; H21 2.46 -0.11 1.94; Ir(s) -0.08 0.08 0.09; Ir(s) 1.22 -2.35 0.05; Ir(s) 2.64 -4.68 0.12; Ir(s) 3.97 -2.32 0.11"}, "doubts": ["Some of these results are doubtful; see the notes after them."], "notes_on_the_results": {"doubts": ["In DFT 1 of its 5 starts didn't stay whole, and the lowest of those became cyclo[CCH2CH2CH(O)CHCH2CH2CH]* + H*, so this minimum may be a high and short-lived one, whose energy is no guide to how strongly the face binds it."]}, "run_times": ["a search for a fragment's poses with the learned potential PET-MAD (117 atoms): 922 s on 16 vCPUs (AMD EPYC).", "relaxations with a learned potential, and not DFT (117 atoms): 24 s on one shared H100.", "rev-vdW-DF2 relaxation of a slab, 6 runs (96 to 117 atoms): 58 to 263 s each on 16 vCPUs (AMD EPYC).", "rev-vdW-DF2 single point on a slab, with a search for lower electronic states, 3 runs (96 to 117 atoms): 37 to 721 s each on 16 vCPUs (AMD EPYC).", "r²SCAN+rVV10 single point on a slab, with a search for lower electronic states, 2 runs (96 to 117 atoms): 276 to 479 s each on 16 vCPUs (AMD EPYC).", "optB88-vdW single point on a slab, with a search for lower electronic states, 2 runs (96 to 117 atoms): 70 to 155 s each on 16 vCPUs (AMD EPYC).", "RPBE single point on a slab, with a search for lower electronic states, 2 runs (96 to 117 atoms): 52 to 95 s each on 16 vCPUs (AMD EPYC).", "rev-vdW-DF2 force constants of an adsorbate by finite differences in the DFT code, 4 runs (117 atoms): 1,057 to 1,221 s each on 16 vCPUs (AMD EPYC)."]}